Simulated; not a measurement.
{"formula": "CaPt5", "space_group": "P6/mmm", "property": "electron–phonon coupling and superconductivity", "method": {"name": "Harmonic phonons and their coupling to the electrons by linear response in r²SCAN, without spin–orbit coupling, and then the isotropic Eliashberg equations, with an assumed μ* of 0.13, the conventional value (arXiv:cond-mat/9604124), which we take at the phonons' root mean square energy", "program": "dft", "known_error": "In our tests on 39 superconductors it gave 0.3 to 5.5 times the measured transition temperature, and typically 1.3 times, on 20 its λ was typically 1.5 times the value inferred from experiment, and a few metals that hardly superconduct, or don't, got transitions of up to 12 K."}, "notes": ["The mesh of phonons stands for a supercell 13 Å wide. The electrons' smearing of 0.4 eV, with which the phonons were calculated, can hide a weak charge-density wave. For the sums over the Fermi surface, the phonons and their coupling were interpolated onto a much denser mesh.", "The anisotropic transition temperature is from equations that let the gap vary over the Fermi surface, and follow the density of states away from the Fermi level.", "Spin–orbit coupling is left out, which may matter with Pt.", "A transition temperature of zero means that none was found down to 0.1 K."], "caution": "Some of these results are doubtful; see the notes after them.", "values": {"electron_phonon_coupling_lambda": 0.36, "lambda_by_the_element_that_moves": {"Ca": 0.03, "Pt": 0.34}, "three_lowest_branches_share_of_lambda_percent": 36, "most_strongly_coupled_share_of_the_zone_that_gives_half_of_lambda_percent": 45, "superconducting_temperature_K": 0.0, "superconducting_temperature_at_other_mu_star_K": {"0.10": 0.23, "0.16": 0}, "superconducting_temperature_anisotropic_K": 0.15, "sommerfeld_coefficient_with_phonon_enhancement_mJ_per_K2_per_mol_of_formula_units": 9.7, "states_of_both_spins_at_fermi_level_per_eV_per_atom": 0.5, "plasma_energy_eV": 5.1, "root_mean_square_fermi_speed_1e6_m_per_s": 0.6, "coupling_weighted_logarithmic_mean_phonon_energy_meV": 9.7, "coupling_weighted_root_mean_square_phonon_energy_meV": 12, "lambda_times_mean_square_phonon_energy_meV2": 53, "phonon_energy_below_which_half_of_lambda_lies_meV": 9.6, "highest_phonon_energy_meV": 31}, "structure": {"cell": {"a": 5.352, "c": 4.385}, "sites": [["Ca", "1a", 0, 0, 0], ["Pt", "2c", "1/3", "2/3", 0], ["Pt", "3g", 0.5, 0, 0.5]], "relaxed_in": "r²SCAN", "starting_structure": "a calculated one from the Materials Project"}, "ground_state": {"method": "r²SCAN", "program": "dft", "energy_above_hull_meV_per_atom": 0, "magnetic_order": "none"}, "notes_on_the_results": {"notes": ["A separate calculation in PBEsol, with spin–orbit coupling, found an imaginary harmonic phonon, of 1.1i meV. That instability is slight enough to be an error of the meshes or the functional, but it makes these values less sure.", "With an eighth of the points on the mesh for the Fermi surface, λ comes out 4% higher. The density of states on the mesh for the Fermi surface is 5% below the converged one, so λ is probably about as much too low. The figure that is given for the states at the Fermi level is the converged one, and not the mesh's. The phonons' own mesh wasn't refined. The phonons were calculated directly at none of the wavevectors that would double the primitive cell, so an instability there could be missed."]}, "run_times": {"this_property": ["r²SCAN single point, 2 runs (6 atoms): 10 s (150 k-points) and 12 s (891 k-points) on 4 vCPUs (AMD EPYC).", "r²SCAN relaxation, 2 runs (6 atoms, 4 steps): 15 s (441 k-points) and 19 s (891 k-points) on 4 vCPUs (AMD EPYC).", "r²SCAN DFPT electron–phonon coupling with its ground state, Boltzmann resistivity and Eliashberg equations (6 atoms, 9×9×9 k-mesh, 3×3×3 q-mesh, 20×20×20 fine k- and q-mesh): 34 min on 60 vCPUs (AMD EPYC).", "Together these used 34 vCPU-hours."]}}